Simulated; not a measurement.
{"formula": "K3B6O10Cl", "space_group": "R3m", "property": "an insulator's gap by GW with its levels iterated, and r²SCAN's screening held", "method": {"name": "evGW₀, starting from the crystal as relaxed in r²SCAN", "program": "VASP 6.6.1; our DFT code", "as_run": ["evGW₀, by VASP on top of our DFT code's G₀W₀, on the structure that r²SCAN relaxed in our DFT code, without spin–orbit coupling or phonons. The levels in G are iterated, while the orbitals and the screening stay r²SCAN's."], "by_quantity": ["band gap, least direct gap: evGW₀"], "in_general": "The quasiparticle levels are put back into the Green's function until they reproduce themselves, while the orbitals and the screening stay r²SCAN's. That suits s and p semiconductors, and fails where r²SCAN's bands are poor. Spin–orbit coupling and phonons are left out. On nine simple solids it missed measured gaps, with phonons' effect removed, by 0.1 eV on average and 0.4 at worst. Our DFT code calculates the first step and VASP the further cycles. Our own scripts extrapolate the first step in plane waves and k-points, add the cycles' change, and interpolate onto denser bands."}, "notes": ["evGW₀, by VASP on top of our DFT code's G₀W₀, on the structure that r²SCAN relaxed in our DFT code, without spin–orbit coupling or phonons. The levels in G are iterated, while the orbitals and the screening stay r²SCAN's."], "structure": {"cell": {"a": 10.073, "c": 8.86}, "sites": [["K", "9b", 0.1538, 0.8462, 0], ["B", "9b", 0.1506, 0.8494, 0.5538], ["B", "9b", 0.246, 0.754, 0.3354], ["O", "3a", 0, 0, 0.6601], ["O", "9b", 0.2228, 0.7772, 0.4925], ["O", "18c", 0.0994, 0.4319, 0.257], ["Cl", "3a", 0, 0, 0.2098]], "relaxed_in": "r²SCAN", "starting_structure": "a measured one from the Crystallography Open Database"}, "values": {"band_gap_by_evGW₀_in_eV": 9.32, "least_direct_gap_by_evGW₀_in_eV": 9.37}, "notes_on_the_results": {"notes": ["Band gap by evGW₀: 9.32 eV, indirect, from the zone-boundary point k = (0.5, 0.5, 0) to Γ. The least direct gap is 9.37 eV, at Γ. Other k-points, in another valley or along a flat band, lie so near an edge in energy that whether the gap is direct is too close to tell. Taken at face value, the valence band is 0.02 eV lower at the zone-boundary point k = (0.5, 0, 0.5) than at the zone-boundary point k = (0.5, 0.5, 0). Here k is in the reciprocal axes of the conventional cell.", "Between the two edge states r²SCAN gives a gap of 6.45 eV, one step of GW from it gives 8.95 and evGW₀ gives 9.32.", "One step keeps only the share Z of the correction, 0.82 at the top and 0.88 at the bottom, and iterating the levels restores part of the rest.", "Convergence: the first step is our DFT code's, extrapolated in its k-mesh and basis, with a remainder that is fitted to higher cutoffs in small cells. What the cycles add to it is VASP's, on 8 k-points with the screening cut off at 100 eV. The numerical error is about ±0.09 eV, its largest part from the first step's extrapolations."], "on_the_method": {"caveats": ["The numerical error is about ±0.09 eV, its largest part from the first step's extrapolations."], "uncertainty_of_the_calculation": {"band gap": "0.09 eV"}}}, "run_times": {"this_calculation": ["Our DFT code, G₀W₀@r²SCAN quasiparticle energies with their ground state, 4 runs (20 atoms): from 6 s (4 k-points, 645 bands, 100 eV screening cutoff) to 29 s (16 k-points, 645 bands, 100 eV screening cutoff) on 4 vCPUs (AMD EPYC), summing to 67 s.", "Our DFT code, G₀W₀@r²SCAN quasiparticle energies with their ground state, 2 runs (20 atoms): 17 s (32 k-points, 645 bands, 100 eV screening cutoff) and 21 s (4 k-points, 2,527 bands, 260 eV screening cutoff) on 16 vCPUs (AMD EPYC).", "Our DFT code, r²SCAN single point with band energies (20 atoms, 54 k-points, bands at 4 k-points): 8 s on 4 vCPUs (AMD EPYC)."]}}